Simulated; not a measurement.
{"material": "amorphous Zn₆₃Sn₂₂In₁₅ oxide", "nominal_atomic_percent": {"In": 6.54, "O": 56.43, "Sn": 9.59, "Zn": 27.45}, "how_its_cells_were_made": "The learned potential PET-MAD-S 1.6 cooled 6 melts of about 99 atoms (starting temperature 3000 to 4000 K) at 66 to 87 K/ps, with its pressure corrected to DFT's, to 45% of their starting temperature, and then to 300 K in a few ps. VASP, in r²SCAN+rVV10 without spin, then relaxed each glass's atoms and volume at 0 K. Springs kept the hot anions from pairing. So fast a quench leaves more disorder than a real glass has, and the composition may really crystallise or unmix.", "cells": 6, "density": {"method": "The volume that VASP's r²SCAN+rVV10 gave after the learned potential's quench.", "known_error": "It was 4% from the measured density (root mean square) in 45 oxide glasses and dense films.", "g_per_cm3": 6.08}, "thermal_conductivity": {"method": "Calculated by the harmonic theory of Allen and Feldman, in r²SCAN+rVV10 without spin, by our plane-wave PAW DFT code. That relaxed each cell's atoms again at its volume, to 0.003 eV/Å, and found its force constants by perturbation theory, at 500 eV and Γ. They were interpolated to 4×4×4 wavevectors, with the long-ranged forces of the Born charges. A mode's diffusivity sums its couplings to the others by the heat flux, and we gave that sum's delta function a Gaussian's standard deviation of 0.94 to 1 meV, which is four spacings of the lower half of the modes. The modes have Bose–Einstein statistics, and the structure is frozen at every temperature. Anharmonicity, the long free paths of sound waves, any electrons' heat and a film's interfaces are left out.", "known_error": "It usually reads low, and it failed its check on films. For about 55 bulk oxide glasses at room temperature, it gave a median 0.8 of the measured value, and 0.65 to 1.1 for eight in ten. About a quarter of those were measured as diffusivities, which we multiplied by our own heat capacities. For 19 oxide and nitride films the median was 0.8 too, but that range was 0.5 to 1.6, and it predicted the changes between one laboratory's films no better than assuming none. In–Zn and In–Ga–Zn oxides read 0.45 to 0.75, and no oxide of Hf or Zr could be checked. Other temperatures are nearly unchecked, and the cold values can be much lower still, as Si₃N₄'s was at 100 K.", "numerical_tests": "In tests on three to fourteen oxide cells each, other k-points, a higher cutoff or HSE06 moved the value at 300 K by under 2%. Twice the atoms moved Al₂O₃'s by 2%, and SiO₂'s by −1 ± 8%. VASP's force constants, with our own sum, agreed within 3% in two cells.", "at_300_k_w_per_m_k": 0.808, "its_standard_error_over_the_cells": 0.01, "by_cell_at_300_k_w_per_m_k": {"1": 0.785, "2": 0.775, "3": 0.868, "4": 0.793, "5": 0.838, "6": 0.791}, "thermal_diffusivity_at_300_k_mm2_per_s": 0.308, "by_temperature_w_per_m_k": {"100 K": 0.467, "150 K": 0.606, "200 K": 0.701, "250 K": 0.765, "300 K": 0.808, "400 K": 0.861, "500 K": 0.889, "600 K": 0.906}}, "minimum_thermal_conductivity": {"method": "Cahill and Pohl's formula, for comparison, with the speeds of sound from Voigt's averages of VASP's r²SCAN+rVV10 elastic constants. For those a learned potential proposed how the ions follow a strain.", "known_error": "For about 75 oxides and nitrides, the value at 300 K was a median 1.0 times the measured one, and 0.7 to 1.6 for eight in ten. Such cells' Young's moduli average about a fifth under the measured ones, so the speeds are probably a tenth low.", "longitudinal_and_transverse_speeds_km_per_s": [5.2, 2.58], "at_300_k_w_per_m_k": 0.95, "at_high_temperature_w_per_m_k": 1.1}, "thermodynamics": {"method": "Our harmonic sums over the same r²SCAN+rVV10 modes of our DFT code, at constant volume.", "known_error": "They weren't checked against measurements. They leave out anharmonicity, expansion, the glass transition and the configurational entropy.", "heat_capacity_j_per_g_k": {"100 K": 0.199, "150 K": 0.286, "200 K": 0.351, "250 K": 0.398, "300 K": 0.432, "400 K": 0.473, "500 K": 0.496, "600 K": 0.51}, "vibrational_entropy_at_300_k_j_per_k_and_mole_of_atoms": 22.4, "zero_point_energy_mev_per_atom": 60.6}, "vibrations": {"method": "Our sums over the same harmonic r²SCAN+rVV10 modes and Allen–Feldman diffusivities of our DFT code, with the cells pooled. A participation ratio is 1 where all atoms share a mode's energy equally.", "known_error": "They weren't checked against measurements. In four cells of various glasses, VASP's wavenumbers agreed within about 5 cm⁻¹ (root mean square). So small a cell describes the lowest band poorly, and overstates a localised mode's participation ratio.", "columns": ["per cent of the modes", "their mean diffusivity in mm²/s", "per cent of the conductivity at 300 K", "their mean participation ratio at Γ", "per cent of the infrared intensity at Γ, by the Born charges of every cell"], "by_wavenumber_per_cm": {"0 to 50": [1.7, 0.944, 6.5, 0.17, 0.2], "50 to 100": [10.2, 0.443, 18.2, 0.3, 1.1], "100 to 150": [13.1, 0.386, 20.1, 0.34, 1.9], "150 to 200": [9.9, 0.372, 14.3, 0.38, 3.5], "200 to 250": [9.0, 0.296, 9.9, 0.39, 5.3], "250 to 300": [7.3, 0.199, 5.2, 0.35, 7.0], "300 to 350": [5.9, 0.181, 3.6, 0.27, 12.2], "350 to 400": [6.2, 0.205, 4.0, 0.24, 18.0], "400 to 450": [6.5, 0.235, 4.5, 0.26, 16.0], "450 to 500": [6.7, 0.251, 4.5, 0.27, 11.6], "500 to 550": [6.6, 0.226, 3.7, 0.24, 7.9], "550 to 600": [6.0, 0.216, 2.9, 0.22, 6.6], "600 to 650": [5.2, 0.179, 1.9, 0.17, 4.5], "650 to 700": [3.7, 0.092, 0.6, 0.1, 2.4], "700 to 750": [1.7, 0.043, 0.1, 0.05, 1.5], "750 to 800": [0.5, 0.011, 0.0, 0.02, 0.5]}}, "dielectric_response": {"method": "Perturbation theory in r²SCAN+rVV10 by our DFT code, on a shifted 2×2×2 mesh, with the ions' part from the harmonic modes at Γ. One soft mode can dominate that part in a cell, so these are medians over every cell.", "known_error": "These weren't themselves checked against measurements. In 356 oxide cells both constants were a median 2% above those of a method in VASP, whose static constant erred by about 25% against measured oxides. That one was 1.6 to 1.8 times too high for five of nine films with much La or Zr, and only 0.4 to 0.6 of the four highest measured constants, those of Nb₂O₅, SrTa₂O₆, LaLuO₃ and a bismuth borate.", "electronic_dielectric_constant": 4.32, "static_dielectric_constant": 14.0, "mean_born_charges_e": {"In": 3.2, "O": -2.08, "Sn": 3.92, "Zn": 2.14}}, "run_times": ["r²SCAN+rVV10 relaxation, perturbation theory with a field and Allen–Feldman sums in our DFT code, 6 runs (96 to 101 atoms): 547 to 768 s each on 16 vCPUs (AMD EPYC, Intel Xeon)."]}